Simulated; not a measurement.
{"formula": "ZrTi5Mn4", "space_group": "P4/mmm", "property": "Bader charges", "method": {"name": "r²SCAN, with Bader's analysis of the density", "program": "our DFT code", "known_error": "In our tests on over 100 crystals, our DFT code's and VASP's mean charges of an element differed by 0.01 e in the median, and by about 0.3 e at most, in perchlorates, where our DFT code's match a calculation with all the electrons."}, "notes": ["Sites are numbered by element in the order of the structure's list, and are given only where an element's atoms differ by 0.05 e or more.", "A Bader charge is not an oxidation state: in a salt it's usually smaller, and in an alloy it also counts how the atoms share the space.", "Our own script averages the atoms' charges, and gives any maximum of the density on a bond between two like atoms of a non-metal or metalloid to those atoms.", "Electrons between the atoms, as in an electride, count as an atom's unless the density has a maximum there.", "The remaining notes are on the crystal's structure and ground state.", "r²SCAN can give a metal moments that are too large, or that the real one lacks, and can choose the wrong order."], "caution": "The crystal's structure or ground state is in some doubt; see the notes after the results.", "values": {"mean_charges_e": {"Zr": -0.08, "Ti": 0.99, "Mn": -1.22}, "charges_of_unlike_sites_e": {"Ti1": 1.07, "Ti2": 0.82, "Ti3": 1.12, "Mn1": -1.38, "Mn2": -1.06}, "mean_basin_volumes_Å3": {"Zr": 22.4, "Ti": 11.4, "Mn": 17.5}}, "structure": {"cell": {"a": 3.021, "c": 16.373}, "sites": [["Zr", "1a", 0, 0, 0], ["Ti", "1d", 0.5, 0.5, 0.5], ["Ti", "2h", 0.5, 0.5, 0.1369], ["Ti", "2h", 0.5, 0.5, 0.3115], ["Mn", "2g", 0, 0, 0.2215], ["Mn", "2g", 0, 0, 0.4078]], "relaxed_in": "r²SCAN", "starting_structure": "a calculated one from the Alexandria database"}, "ground_state": {"method": "r²SCAN", "program": "our DFT code", "energy_above_hull_meV_per_atom": 30, "magnetic_order": "ferrimagnetic", "kind_of_order_is_decided_in_this_method": false}, "notes_on_the_results": {"notes": ["The remaining notes are on the crystal's structure and ground state.", "The magnetic order is undecided, since the lowest states are too close to rank with confidence."]}, "run_times": {"this_property": ["Our DFT code, r²SCAN single point with Bader charges (10 atoms, 576 k-points, spin-polarised): 89 s on 4 vCPUs (AMD EPYC)."]}}